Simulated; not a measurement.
{"formula": "BaPb2MnCl8", "space_group": "P2/m", "property": "effective masses", "method": {"name": "r²SCAN+U+rVV10 without spin–orbit coupling or phonons, as the bare bands' conductivity masses, averaged over each edge's carriers at 300 K", "program": "The DFT code and BoltzTraP2 26.3.1", "known_error": "We have no test on magnets, whose masses depend strongly on the functional and the U."}, "notes": ["A carrier's mass is the harmonic mean over directions.", "The distance to the next band is the least at one k-point, among the states within 0.1 eV of the edge.", "Spin–orbit coupling on its heavy atoms can change the masses markedly.", "The moments are held in their order, which a real crystal may have lost at 300 K. Another order, even of nearly the same energy, can halve or double a heavy mass.", "These masses can depend strongly on the U, and with the same U two codes differed by a quarter in one of our tests. Real carriers in such a crystal may hop as small polarons, which are left out.", "The remaining notes are on the crystal's structure and ground state.", "In our tests on five chlorides and bromides, the gap in r²SCAN with a U was up to 1.5 eV too narrow.", "With spin–orbit coupling a gap in r²SCAN+U+rVV10 is usually too narrow, so it needn't be nearer the real one than the gap without.", "r²SCAN+U+rVV10 can choose the wrong magnetic order, or give one to a crystal that really has none."], "values": {"electron_mass_mₑ": 0.82, "electron_masses_by_direction_mₑ": {"along b": 0.41, "at 13° from c": 1.0, "at 13° from the normal to the bc plane": 4.9}, "electron_density_of_states_mass_mₑ": 1.3, "effective_density_of_conduction_states_at_300_K_per_cm3": 3.8e+19, "distance_to_the_next_conduction_band_of_its_spin_eV": 0.29, "hole_mass_mₑ": 1.9, "hole_masses_by_direction_mₑ": {"at 11° from [101]": 0.98, "at 10° from [10−1]": 3.3, "along b": 4.1}, "hole_density_of_states_mass_mₑ": 2.2, "effective_density_of_valence_states_at_300_K_per_cm3": 8e+19, "distance_to_the_next_valence_band_of_its_spin_eV": 0.04}, "structure": {"cell": {"a": 6.474, "b": 8.69, "c": 6.394, "beta": 90.32}, "sites": [["Ba", "1a", 0, 0, 0], ["Pb", "2l", 0.5, 0.2682, 0.5], ["Mn", "1b", 0, 0.5, 0], ["Cl", "2m", 0.2555, 0, 0.6069], ["Cl", "2n", 0.2249, 0.5, 0.6666], ["Cl", "4o", 0.2376, 0.2884, 0.1352]], "relaxed_in": "r²SCAN+U+rVV10 (U = 1.7 eV on Mn)", "starting_structure": "a calculated one from the Alexandria database"}, "ground_state": {"method": "r²SCAN+U+rVV10", "program": "dft", "energy_above_hull_meV_per_atom": 92, "magnetic_order": "antiferromagnetic"}, "notes_on_the_results": {"notes": ["The magnetic cell is twice as large as the crystal's primitive cell. That folds the bands, so the next band can be the same one, brought from another wavevector."]}, "run_times": {"this_property": ["r²SCAN+U+rVV10 single point with band energies, 6 runs (24 atoms, 54 k-points, spin-polarised): from 42 s (bands at 27 k-points) to 3.7 min (bands at 320 k-points) on 16 vCPUs (Intel Xeon), summing to 15 min.", "BoltzTraP2, band interpolation and Boltzmann transport (24 atoms, 12 bands, 700 irreducible k-points): 11 s on 4 vCPUs (AMD EPYC).", "Together these used 3.9 vCPU-hours."]}}